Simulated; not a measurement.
{"material": "amorphous Zr₀.₉P₀.₁O₂.₀₅ on Ge", "family": "amorphous insulators on silicon, germanium and other cubic channels", "design": {"channel": "Ge", "host": "Zr", "guest": "P", "share": 0.1, "nitrogen": 0}, "what": "one cell of amorphous Zr₀.₉P₀.₁O₂.₀₅", "formula": "Zr31O72P4", "method": "Quenched from the melt with the learned potential PET-MAD, which also gave the vibrations, and relaxed with its cell in r²SCAN (our DFT code). The gap with vibrations is from one snapshot, so its difference from the gap at rest is noisy. A gap is at Γ. It passes over one filled level for every 20 anions, and up to as many empty ones that are spread over fewer than ten atoms. The optical permittivity is from r²SCAN in VASP.", "check_against_measurements": {"summary": "This method failed its check, against internal photoemission from one group on 12 channels and photoemission from seven groups on silicon. Between channels, a change in the insulator's conduction edge over the channel's valence edge was 0.68 eV off (root mean square), where 0.5 was allowed and predicting no change gives 0.70. A change of insulator was 0.69 eV off for electrons, against 0.64, and 0.87 for holes, against 0.92. Without silica, both were about twice as far off as predicting no change. Against internal photoemission, the conduction edges of insulators other than silica lay 0.5 eV too low on silicon, on average, and 0.5 eV too high on germanium. Barriers for holes were 0.7 eV too high on average, and Al₂O₃'s and HfO₂'s on silicon 0.9 to 2.3 eV too high. Nine of the alloy channels weren't compared, SiGe among them. The channel's gap, which the barrier for electrons subtracts, is unchecked, as are the density, the permittivity and the bonds.", "properties": {}}, "caveats": ["By our own rule, a cell is partly crystallised if its cations' strongest Bragg peak is over half a perfect crystal's. Glassy ones have 0.15 to 0.4 of it, and some lie between.", "The hybrid's gaps of these glasses can miss those of real films by about 2 eV either way. Silica's is 9.9 eV against a measured 8.9 (Afanas'ev and Stesmans, 2000)."], "quench_ps": 13.8, "partly_crystallised": false, "density_g_cm3": 4.903, "optical_permittivity_zz": 4.158, "gap_ev": {"r2scan": 4.23, "hse06": 5.336, "dielectric_dependent_pbe0": 6.013, "dielectric_dependent_pbe0_with_vibrations": 5.779}, "cations": {"P": {"anions_around": 4.0, "median_bond_angstrom": 1.548}, "Zr": {"anions_around": 6.677, "median_bond_angstrom": 2.143}}, "largest_force_left_ev_angstrom": 0.397, "structure_from_learned_potential": {"lattice_angstrom": [[11.218, 0.0, 0.0], [0.0, 11.218, 0.0], [0.0, 0.0, 11.218]], "sites_fractional": [["O", 0.195, 0.0064, 0.8208], ["O", 0.4459, 0.308, 0.185], ["O", 0.247, 0.72, 0.9199], ["O", 0.3873, 0.5372, 0.956], ["O", 0.7568, 0.7908, 0.5479], ["O", 0.3492, 0.8002, 0.2392], ["Zr", 0.5666, 0.1706, 0.0945], ["Zr", 0.6103, 0.6683, 0.2337], ["Zr", 0.3555, 0.7274, 0.0623], ["Zr", 0.035, 0.2147, 0.1167], ["Zr", 0.3682, 0.027, 0.8918], ["Zr", 0.4857, 0.4885, 0.4959], ["Zr", 0.1105, 0.5039, 0.0774], ["O", 0.289, 0.3912, 0.7686], ["O", 0.1301, 0.5179, 0.65], ["O", 0.5413, 0.7825, 0.0856], ["Zr", 0.9035, 0.6412, 0.2578], ["O", 0.0715, 0.8766, 0.015], ["O", 0.9694, 0.8067, 0.2137], ["Zr", 0.3107, 0.6301, 0.3261], ["O", 0.5856, 0.4771, 0.2602], ["O", 0.8156, 0.4815, 0.8596], ["Zr", 0.9903, 0.4843, 0.7862], ["P", 0.1885, 0.0393, 0.4429], ["O", 0.0236, 0.3215, 0.7609], ["O", 0.5102, 0.8202, 0.6064], ["O", 0.4795, 0.6402, 0.4004], ["O", 0.9695, 0.7647, 0.8464], ["O", 0.9476, 0.6645, 0.437], ["O", 0.2227, 0.6206, 0.1564], ["Zr", 0.488, 0.4504, 0.0831], ["Zr", 0.6411, 0.5599, 0.8344], ["O", 0.9753, 0.3733, 0.0333], ["Zr", 0.2425, 0.3902, 0.5719], ["O", 0.3536, 0.9106, 0.026], ["O", 0.8875, 0.4331, 0.4251], ["O", 0.0618, 0.0719, 0.4802], ["O", 0.1956, 0.7253, 0.7074], ["Zr", 0.4059, 0.1257, 0.555], ["O", 0.298, 0.1954, 0.9034], ["O", 0.3786, 0.8827, 0.7727], ["O", 0.8225, 0.4741, 0.1885], ["O", 0.2286, 0.2163, 0.6315], ["Zr", 0.4369, 0.2971, 0.802], ["O", 0.6437, 0.5082, 0.0158], ["O", 0.9972, 0.0919, 0.7307], ["O", 0.4271, 0.306, 0.5508], ["O", 0.9571, 0.0656, 0.1772], ["P", 0.7198, 0.141, 0.5029], ["O", 0.1015, 0.3694, 0.4506], ["O", 0.9749, 0.2865, 0.2851], ["P", 0.0049, 0.3961, 0.3604], ["O", 0.5561, 0.4277, 0.761], ["O", 0.1951, 0.69, 0.4389], ["Zr", 0.1455, 0.19, 0.7919], ["O", 0.994, 0.8476, 0.624], ["O", 0.4161, 0.0966, 0.177], ["O", 0.1812, 0.1103, 0.1514], ["O", 0.8181, 0.9531, 0.984], ["O", 0.6038, 0.8295, 0.3249], ["O", 0.6661, 0.4649, 0.4956], ["Zr", 0.0773, 0.6882, 0.5686], ["O", 0.0252, 0.1485, 0.9476], ["O", 0.7732, 0.0174, 0.4569], ["O", 0.1282, 0.5226, 0.8961], ["O", 0.7015, 0.636, 0.6885], ["O", 0.7669, 0.7224, 0.1448], ["Zr", 0.2956, 0.2251, 0.2284], ["Zr", 0.8715, 0.0906, 0.8742], ["Zr", 0.7909, 0.6026, 0.5245], ["Zr", 0.0784, 0.9461, 0.1831], ["O", 0.548, 0.0552, 0.9447], ["O", 0.6952, 0.2851, 0.1548], ["Zr", 0.4692, 0.9346, 0.2401], ["Zr", 0.9266, 0.013, 0.5927], ["O", 0.4432, 0.6033, 0.1715], ["Zr", 0.6229, 0.8987, 0.4855], ["O", 0.1806, 0.9514, 0.3401], ["Zr", 0.6424, 0.9003, 0.9906], ["O", 0.2665, 0.996, 0.5451], ["O", 0.9742, 0.6198, 0.0732], ["O", 0.1849, 0.3416, 0.1436], ["Zr", 0.2879, 0.5795, 0.7904], ["O", 0.512, 0.2978, 0.9663], ["O", 0.7494, 0.74, 0.9068], ["Zr", 0.1398, 0.8376, 0.839], ["O", 0.9213, 0.6123, 0.6622], ["O", 0.6227, 0.0014, 0.1484], ["O", 0.4388, 0.1271, 0.7304], ["O", 0.4737, 0.6819, 0.7881], ["O", 0.3258, 0.4553, 0.3992], ["O", 0.473, 0.0012, 0.4093], ["O", 0.0435, 0.5009, 0.2764], ["Zr", 0.7262, 0.3914, 0.3161], ["O", 0.6901, 0.2253, 0.4018], ["O", 0.2613, 0.1548, 0.3984], ["O", 0.7786, 0.2225, 0.9385], ["Zr", 0.7941, 0.3887, 0.0247], ["Zr", 0.9033, 0.7793, 0.0227], ["P", 0.4898, 0.8117, 0.7412], ["O", 0.7445, 0.6234, 0.3498], ["O", 0.5973, 0.8666, 0.8048], ["O", 0.6038, 0.094, 0.5635], ["O", 0.8158, 0.1813, 0.5891], ["O", 0.8111, 0.964, 0.7346], ["O", 0.3666, 0.5375, 0.6191], ["Zr", 0.8197, 0.7808, 0.7368]]}, "structure_after_r2scan": {"lattice_angstrom": [[11.646, 0.083, 0.007], [0.083, 11.218, 0.043], [0.007, 0.043, 10.64]], "sites_fractional": [["O", 0.2098, 0.0155, 0.852], ["O", 0.4605, 0.2984, 0.1968], ["O", 0.2562, 0.7105, 0.9169], ["O", 0.4377, 0.5659, 0.9523], ["O", 0.7422, 0.7862, 0.5619], ["O", 0.3867, 0.756, 0.2687], ["Zr", 0.5694, 0.1586, 0.1013], ["Zr", 0.563, 0.6612, 0.2738], ["Zr", 0.3586, 0.7, 0.0739], ["Zr", 0.0378, 0.2199, 0.1206], ["Zr", 0.3741, 0.0365, 0.9402], ["Zr", 0.514, 0.4756, 0.5702], ["Zr", 0.0982, 0.5154, 0.0828], ["O", 0.2864, 0.4131, 0.7643], ["O", 0.1206, 0.5323, 0.6341], ["O", 0.5467, 0.7461, 0.0955], ["Zr", 0.8798, 0.6558, 0.2471], ["O", 0.0911, 0.8883, 0.0339], ["O", 0.9779, 0.8171, 0.2297], ["Zr", 0.312, 0.5856, 0.3569], ["O", 0.6053, 0.4851, 0.2369], ["O", 0.8377, 0.4619, 0.8333], ["Zr", 0.9962, 0.4789, 0.7763], ["P", 0.2222, 0.0306, 0.4346], ["O", 0.065, 0.3263, 0.7241], ["O", 0.5129, 0.88, 0.6347], ["O", 0.48, 0.6025, 0.4294], ["O", 0.9861, 0.818, 0.8413], ["O", 0.9282, 0.6622, 0.4307], ["O", 0.218, 0.6173, 0.1596], ["Zr", 0.5153, 0.4374, 0.0829], ["Zr", 0.5914, 0.5978, 0.8416], ["O", 0.9792, 0.3787, 0.0235], ["Zr", 0.2199, 0.3794, 0.5686], ["O", 0.3545, 0.8896, 0.065], ["O", 0.8751, 0.4362, 0.4338], ["O", 0.0891, 0.0359, 0.4333], ["O", 0.1764, 0.7448, 0.6946], ["Zr", 0.4187, 0.1205, 0.5694], ["O", 0.2942, 0.2093, 0.9163], ["O", 0.368, 0.8866, 0.8054], ["O", 0.8222, 0.4854, 0.1757], ["O", 0.2597, 0.2144, 0.6482], ["Zr", 0.4171, 0.2954, 0.7977], ["O", 0.6551, 0.4998, 0.9825], ["O", 0.0177, 0.0853, 0.7138], ["O", 0.4508, 0.3034, 0.5786], ["O", 0.965, 0.0678, 0.1808], ["P", 0.7309, 0.1434, 0.4911], ["O", 0.075, 0.3524, 0.4558], ["O", 0.9453, 0.2942, 0.2792], ["P", 0.9862, 0.397, 0.3623], ["O", 0.5202, 0.4479, 0.7581], ["O", 0.1833, 0.6861, 0.4188], ["Zr", 0.1507, 0.1831, 0.8002], ["O", 0.9792, 0.8538, 0.5844], ["O", 0.403, 0.0975, 0.1408], ["O", 0.1771, 0.1259, 0.1787], ["O", 0.8165, 0.9673, 0.9836], ["O", 0.5827, 0.8297, 0.347], ["O", 0.6658, 0.4471, 0.4846], ["Zr", 0.0642, 0.6945, 0.5456], ["O", 0.025, 0.1546, 0.9429], ["O", 0.7798, 0.0172, 0.4451], ["O", 0.1213, 0.537, 0.89], ["O", 0.6587, 0.6005, 0.6693], ["O", 0.7765, 0.7758, 0.1381], ["Zr", 0.2966, 0.2547, 0.2349], ["Zr", 0.8771, 0.0898, 0.8618], ["Zr", 0.7788, 0.5934, 0.5265], ["Zr", 0.0873, 0.9535, 0.2101], ["O", 0.5523, 0.0276, 0.9549], ["O", 0.6887, 0.2936, 0.134], ["Zr", 0.4421, 0.9299, 0.2497], ["Zr", 0.9422, 0.0238, 0.5656], ["O", 0.4193, 0.5557, 0.1907], ["Zr", 0.6318, 0.9115, 0.4946], ["O", 0.2524, 0.9473, 0.3235], ["Zr", 0.6551, 0.8727, 0.0221], ["O", 0.2757, 0.9927, 0.5581], ["O", 0.9676, 0.6405, 0.0679], ["O", 0.1785, 0.3514, 0.1372], ["Zr", 0.264, 0.5935, 0.7613], ["O", 0.5108, 0.2848, 0.9593], ["O", 0.7671, 0.756, 0.8928], ["Zr", 0.161, 0.8483, 0.8527], ["O", 0.9131, 0.627, 0.6686], ["O", 0.6058, 0.9899, 0.1743], ["O", 0.4427, 0.1167, 0.7539], ["O", 0.4299, 0.6855, 0.7191], ["O", 0.2857, 0.3993, 0.3709], ["O", 0.4745, 0.0176, 0.4163], ["O", 0.0299, 0.5015, 0.2805], ["Zr", 0.7323, 0.3885, 0.3044], ["O", 0.6944, 0.2188, 0.3791], ["O", 0.2768, 0.1557, 0.4075], ["O", 0.7894, 0.2247, 0.9142], ["Zr", 0.8027, 0.3903, 0.9997], ["Zr", 0.9222, 0.8144, 0.0273], ["P", 0.4653, 0.815, 0.7492], ["O", 0.728, 0.6352, 0.3493], ["O", 0.5604, 0.7936, 0.8495], ["O", 0.6238, 0.1034, 0.5665], ["O", 0.8306, 0.1892, 0.5681], ["O", 0.8215, 0.9777, 0.7124], ["O", 0.328, 0.5257, 0.565], ["Zr", 0.8418, 0.7951, 0.7287]]}, "run_times": ["r²SCAN and HSE06 on the channel's crystal in our DFT code (8 atoms): 44 s on 16 vCPUs (Intel Xeon).", "melt, quench and vibrations of the glass with PET-MAD, 6 runs (107 atoms): 3,050 to 3,135 s each on 4 vCPUs (AMD EPYC).", "r²SCAN relaxation of the glass in our DFT code, 6 runs (107 atoms): 244 to 1,217 s each on 16 vCPUs (AMD EPYC, Intel Xeon).", "levels of the glass in our DFT code, once with HSE06 and twice with dielectric-dependent PBE0, 6 runs (107 atoms): 232 to 484 s each on 16 vCPUs (AMD EPYC, Intel Xeon).", "melt and quench of the insulator on the channel with PET-MAD, 10 runs (226 atoms): 833 to 1,445 s each on 16 vCPUs (AMD EPYC).", "r²SCAN relaxation of the stack in our DFT code, 10 runs (226 atoms): 252 to 714 s each on 16 vCPUs (AMD EPYC, Intel Xeon)."]}